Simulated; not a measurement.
{"formula": "RhAsP", "space_group": "P2_1", "property": "refractive index and optical absorption", "method": {"name": "r²SCAN by independent particles, moved to HSE06's gap, without excitons, local fields, phonons or spin–orbit coupling", "program": "dft", "known_error": "In our tests on 54 crystals with direct gaps over 1.2 eV, it missed the refractive index measured below the gap by 3% on average, while Abbe numbers were about a quarter too high, and absorption near the edge was often only half the measured."}, "notes": ["The onsets share the error of HSE06's gap. In our tests on 13 compounds of Ru, Rh or Os without moments, to which it gave under 2.3 eV, HSE06's gap was always wider than the measured one, by 0.35 eV on average.", "Coordinates of k are in the reciprocal axes of the conventional cell."], "caution": "Some of these results are doubtful; see the notes after them.", "structure": {"cell": {"a": 5.934, "b": 5.954, "c": 6.023, "beta": 113.5}, "sites": [["Rh", "2a", 0.22, 0, 0.4701], ["Rh", "2a", 0.2364, 0.5025, 0.9526], ["As", "2a", 0.1641, 0.8805, 0.0642], ["As", "2a", 0.3391, 0.3814, 0.3849], ["P", "2a", 0.1619, 0.6327, 0.5682], ["P", "2a", 0.3443, 0.129, 0.8802]], "relaxed_in": "r²SCAN", "starting_structure": "a calculated one from the Alexandria database"}, "values": {"refractive_index_at_long_wavelengths": 4.5, "electronic_permittivity": 20.2, "refractive_index_at_589_nm": 4.84, "refractive_index_at_589_nm_by_polarisation": {"along b": 4.51, "at 12° from a": 4.74, "at 36° from c": 5.25}, "birefringence_at_long_wavelengths": 0.106, "birefringence_at_589_nm": 0.737, "abbe_number": null, "onset_of_direct_absorption_at_1_per_μm_eV": 1.09, "onset_above_band_gap_eV": 0.23, "onset_of_direct_absorption_at_10_per_μm_eV": 1.38, "direct_absorption_at_589_nm_per_μm": 32, "efficiency_of_an_ideal_solar_cell_0.5_μm_thick_by_direct_absorption_percent": 23.2}, "ground_state": {"method": "r²SCAN", "program": "dft", "energy_above_hull_meV_per_atom": 12, "magnetic_order": "none"}, "notes_on_the_results": {"notes": ["Every transition is moved up by 0.26 eV, which makes the least direct gap 0.93 eV, as in HSE06. The band gap in HSE06 is 0.86 eV, and without phonons nothing is absorbed between the two.", "The transition across r²SCAN's least direct gap, at the zone-boundary point k = (0.5, 0, 0), is forbidden or nearly so: its Kane energy 2|p|²/m is under 0.01 eV. The first transition at that point whose mean Kane energy is 1 eV or more lies 0.98 eV higher.", "Some polarisation reaches 1 per μm at 1.06 eV, and at 1.26 eV all of them do, a spread of 0.20 eV. The first polarisation lies at 6° from a and the last at 12° from c, 85° apart.", "Up to 8 eV, the mean ε₂, smoothed by 0.1 eV, has a peak of 27 at 4.0 eV.", "Light of 589 nm lies above the direct gap, so the index there is the real part of a complex one, which we haven't tested and which can change fast with the wavelength. The mean index rises by 0.0312 from 656 to 486 nm, for an Abbe number of 122.7, which doesn't count, since the crystal absorbs at or near those wavelengths.", "Sunlight (AM1.5G) offers 52.2 mA/cm² above the band gap of 0.86 eV, of which a film 500 nm thick on a mirror, with no reflection at its front, absorbs 44.3 by direct transitions. With only the radiative loss of a perfect absorber with that gap, a film's efficiency would be 23.2%.", "The remaining notes are on the crystal's structure and ground state.", "Learned potentials relaxed some other structures of this formula and put them higher, and DFT didn't calculate them, so one may still be lower.", "At its size, the gap in r²SCAN is typically 20 to 40% too narrow, by our tests, and can be under half the real one."]}, "run_times": {"this_property": ["HSE06 single point with band energies (12 atoms, 80 k-points, bands at 9 k-points): 42 s on 16 vCPUs (AMD EPYC).", "r²SCAN single point with independent-particle optics (12 atoms, 180 k-points, 90-point k-mesh for the optics, 135 bands, k·p interpolation between the k-points): 1.9 min on 4 vCPUs (AMD EPYC).", "r²SCAN single point with independent-particle optics (12 atoms, 180 k-points, 1 k-point for the optics, 37 empty bands): 50 s on 4 vCPUs (AMD EPYC).", "Together these used 22 vCPU-minutes."]}}